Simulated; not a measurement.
{"formula": "SnO2", "space_group": "P4_2/mnm", "property": "point defect", "of": {"defect": "N on O's site"}, "method": {"name": "r²SCAN supercell at one k-point, searched from several starting structures in PBEsol, corrected for its size, and set against HSE06's band edges", "program": "VASP 6.6.1, with our DFT code for the band edges and the permittivity, and pydefect 0.10.1 for the correction", "known_error": "Twenty-four acceptors' levels were 0.26 eV from measured ones on average, and mostly too deep; formation energies were 0.5 eV off for Schottky and Frenkel pairs, nearly all in halides, and a like calculation of neutral oxygen vacancies was 0.8 eV off."}, "notes": ["Charges from +1 to −1 were calculated, in a supercell of 72 atoms whose images lie 9.5 Å apart. There, at one mean-value k-point, away from Γ, VASP relaxed six defect structures with PBEsol, and then, with r²SCAN, the best at each charge that the defect held. A relaxation stops, often at its first step in the second functional, once it is predicted to gain under 4 meV more in the first or 8 meV in the second, and that gain is counted. One that runs out of steps may have up to 50 meV left. The size correction (after Kumagai and Oba) uses a static permittivity of 9.6 to 11.9 by axis.", "N₂ and O₂ are taken as no richer than at 1000 K and 1 bar, and all else is at 0 K.", "The remaining notes are on the crystal's structure and ground state.", "The gap of an oxide of Zn, Cd, In or tetravalent Sn in r²SCAN is often half the real one."], "caution": "Some of these results are doubtful; see the notes after them.", "structure": {"cell": {"a": 4.76, "c": 3.201}, "sites": [["Sn", "2a", 0, 0, 0], ["O", "4f", 0.3059, 0.3059, 0]], "relaxed_in": "r²SCAN", "starting_structure": "a calculated one from the Materials Project"}, "values": {"host_band_gap_eV": 2.84, "stable_charges": [0, -1], "further_charges_may_be_stable": true, "transition_levels": [{"charges": "0/-1", "above_valence_band_eV": 2.54, "below_conduction_band_eV": 0.3}], "formation_energy_with_fermi_level_at_valence_band_top_eV": {"0": 2.72, "-1": 5.26}, "formation_energy_with_fermi_level_in_mid_gap_eV": 2.72, "growth_for_these_energies": {"favours_the_defect": "most", "chemical_potentials_from_elements_at_0_K_eV": {"N": -1.03, "O": -2.8}, "in_equilibrium_with": ["N₂ gas at 1000 K and 1 bar", "elemental Sn"]}, "unpaired_electrons": {"0": 1, "-1": 0}, "capture_of_a_carrier": {"charge_before": -1, "captures": "hole", "zero_phonon_line_eV": 2.54, "relaxation_energy_eV": 0.9, "mean_phonon_energy_meV": 54, "huang_rhys_factor": 16.7, "classical_barrier_to_nonradiative_capture_eV": 0.75, "emission_peak_if_radiative_eV": 1.64, "emission_width_at_300_K_eV": 0.59}}, "ground_state": {"method": "r²SCAN", "program": "our DFT code", "energy_above_hull_meV_per_atom": 0, "magnetic_order": "none"}, "notes_on_the_results": {"notes": ["Aligned by the mean electrostatic potential, HSE06's valence-band top lies 0.90 eV below r²SCAN's, and its conduction-band bottom 0.15 eV above r²SCAN's, whose gap is 1.80 eV with the supercell's settings. These values leave out spin–orbit coupling, which hardly changes the ground state's gap. Unless it is said below, a deep level stays put while those edges move, so its depth changes by that edge's shift.", "At a charge of −1, it has 3 Sn at 2.01 Å, where O had 3 Sn at 2.06 Å. At a charge of 0, with one unpaired electron and 80% of the atoms' spin on one N, it has 3 Sn at 2.10 Å, where O had 3 Sn at 2.06 Å. At a charge of +1, it has 3 Sn at 2.11 Å, where O had 3 Sn at 2.06 Å.", "At a charge of −1 the defect can capture a hole from the valence-band top, which frees 2.54 eV. The atoms then move, by 2.0 amu^½ Å in mass-weighted distance, and give 0.90 eV to phonons, so the emission peaks at 1.64 eV. Of that relaxation, 0.31 eV is the correction for the cell's size, mostly for the ions' polarisation beyond it. The motion and its forces are only those within the cell. By the forces that set off that motion, the phonons' mean energy is 54 meV, and so the Huang–Rhys factor is 17. That makes the band 0.52 eV wide at half its height in the cold, and 0.59 eV at 300 K. The two states' parabolas cross 0.75 eV up, which is the classical barrier to capture without light. Any error in HSE06's gap passes into these energies. Stiff modes rule the phonons' mean energy, so the Huang–Rhys factor is a lower bound. The hole is taken from its band's edge, though by this method it first traps itself in this crystal, by 0.19 eV, which would lower the zero-phonon line by as much. In our tests in GaN, this method's emission peaks were 0.15 to 0.9 eV too low.", "At a charge of +1, but for the move of the valence-band top to HSE06's, holes are bound hardly more deeply than in the perfect crystal, if at all, and may lie on the host. So that charge isn't counted. Whether a charge more positive than 0 is stable isn't known, since that turns on an energy that this method can't give.", "These numbers aren't settled, and are only for information. With the Fermi level at the valence-band top, the formation energy came out at 2.63 eV at a charge of +1. Counted from the valence-band top, the runs put the level (+1/0) at 0.09 eV.", "Only the nearest neighbours are listed, so longer bonds may be left out. HSE06 often makes so wide a gap too narrow, by a few tenths of an eV or, in the widest, by over 2 eV, so levels may lie further from one edge or both than is given, and one just inside the true gap may be missed. The edges' error also passes into the formation energies of charged states, and of those with a shallow or localised carrier.", "The remaining notes are on the crystal's structure and ground state.", "The crystal's relaxation began in space group Pnnm with 6 atoms in the primitive cell, and ended within 0.03 Å of the higher symmetry of space group P4_2/mnm."]}, "run_times": {"this_property": ["Our DFT code, r²SCAN single point (6 atoms, 175 k-points): 5 s on 4 vCPUs (AMD EPYC).", "Our DFT code, HSE06 single point (6 atoms, 175 k-points): 10 s on 16 vCPUs (AMD EPYC).", "Our DFT code, r²SCAN single point with band energies (6 atoms, 250 k-points, bands at 4 k-points): 5 s on 4 vCPUs (AMD EPYC).", "Our DFT code, r²SCAN DFPT Γ-point phonons, permittivity and Born charges with their ground state (6 atoms, 192 k-points, further k-points of its own for the field's response): 42 s on 4 vCPUs (AMD EPYC).", "pydefect, finite-size charge corrections, 7 runs: 2 s each on 4 vCPUs (AMD EPYC), summing to 14 s.", "Its runs, timed or not, include those on the perfect crystal, and any on an element, but not those behind its hull of competing phases."]}}